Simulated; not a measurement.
{"formula": "LiScPo2", "space_group": "P-3m1", "property": "spin–orbit splittings at the band edges", "method": {"name": "r²SCAN with spin–orbit coupling", "program": "dft", "known_error": "In our tests on 11 semiconductors with no atom heavier than tellurium, r²SCAN's split-off energies were typically 5% under the measured ones (in Carrier and Wei, arXiv:cond-mat/0403409), while its gaps are usually too narrow, and its spin splittings have had only one test against measurement (Sakano et al., arXiv:1205.3005)."}, "notes": ["The bands, and so the gap, were made self-consistent with spin–orbit coupling, with no atom moved.", "The remaining notes are on the crystal's structure and ground state.", "Nearly all the compounds of Po from which the hull is built are copies of like elements' compounds, so a missing competing phase is likelier than usual.", "Without spin–orbit coupling, the gap in r²SCAN+rVV10 of a compound of Pb, Bi or Po can be far wider than the real one, as it is in PbTe and Bi₂Te₃.", "With spin–orbit coupling a gap in r²SCAN+rVV10 is usually too narrow, so it needn't be nearer the real one than the gap without."], "structure": {"cell": {"a": 4.244, "c": 7.091}, "sites": [["Li", "1a", 0, 0, 0], ["Sc", "1b", 0, 0, 0.5], ["Po", "2d", "1/3", "2/3", 0.252]], "relaxed_in": "r²SCAN+rVV10", "starting_structure": "a guess, made by putting other elements into another crystal's structure, with its cell estimated from like compounds, by learned potentials and a fit to DFT's volumes"}, "values": {"r²SCAN_gap_without_the_coupling_eV": 0.6, "r²SCAN_gap_with_the_coupling_eV": 0.0}, "ground_state": {"method": "r²SCAN+rVV10", "program": "dft", "energy_above_hull_meV_per_atom": 0, "magnetic_order": "none"}, "notes_on_the_results": {"notes": ["With the coupling any gap is under 0.05 eV in this functional, so there are no band edges to tell of.", "HSE06 with the coupling keeps a gap, of 0.08 eV.", "The remaining notes are on the crystal's structure and ground state.", "Spin–orbit coupling takes the ground state's density of states at the Fermi level from 0.00 to 0.11 per eV per atom."]}, "run_times": {"this_property": ["r²SCAN single point, 2 runs (4 atoms): 7 s (108 k-points) and 10 s (450 k-points) on 4 vCPUs (Intel Xeon).", "r²SCAN single point with band energies, 3 runs (4 atoms, 243 k-points): from 6 s (bands at 15 k-points) to 16 s (bands at 174 k-points) on 4 vCPUs (Intel Xeon), summing to 34 s.", "r²SCAN+SOC single point with band energies (4 atoms, 196 k-points, with a search for the band edges over many further k-points): 20 s on 16 vCPUs (AMD EPYC).", "Together these used 8.7 vCPU-minutes."]}}